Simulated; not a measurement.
{"formula": "Ba2YSbO6", "space_group": "Fm-3m", "property": "Seebeck coefficient against doping and temperature", "of": {"carriers": "electrons"}, "method": {"name": "Boltzmann equation at a constant relaxation time, on HSE06's bands with spin–orbit coupling, as our own script fitted them to its levels and r²SCAN's", "program": "The DFT code and BoltzTraP2 26.3.1"}, "notes": ["BoltzTraP2 interpolated the bands from 69 k-points that symmetry leaves distinct, and misses further points near the edges by about 1 meV.", "Each mass is that of one parabolic band with as many electrons and the same conductivity or Seebeck coefficient.", "While one sign of carrier conducts, the coefficient depends on how the relaxation time changes with energy, and not on its length. The second set of values has scattering in proportion to the density of states, which in doped crystals missed measurements by more, nearly always falling short, and sometimes had the wrong sign.", "Doping only moves the Fermi level in the static crystal's bands, which is crude at 10²¹ per cm³. Phonon drag and polarons are left out, and whether the crystal can be so doped or so heated isn't calculated.", "The remaining notes are on the crystal's structure and ground state.", "The gap in r²SCAN is typically 20 to 30% too narrow, by our tests."], "caution": "Some of these results are doubtful; see the notes after them.", "values": {"net_doping_per_cm3": [1e+18, 1e+19, 1e+20, 1e+21], "seebeck_coefficient_microvolt_per_K": {"300 K": [-375, -188, -58, -37], "600 K": [-474, -280, -129, -74], "900 K": [-556, -361, -197, -105]}, "seebeck_coefficient_with_scattering_by_density_of_states_microvolt_per_K": {"300 K": [-324, -145, -27, -10], "600 K": [-412, -219, -53, -10], "900 K": [-465, -269, -90, -10]}, "conductivity_over_relaxation_time_1e18_per_ohm_m_s": {"300 K": [0.069, 0.68, 6.3, 47], "600 K": [0.066, 0.65, 6.0, 45], "900 K": [0.061, 0.6, 5.6, 43]}, "fermi_level_above_the_conduction_band_bottom_eV": {"300 K": [-0.05, 0.03, 0.18, 0.48], "600 K": [-0.15, -0.02, 0.16, 0.46], "900 K": [-0.29, -0.1, 0.12, 0.44]}, "conductivity_mass_in_electron_masses": {"300 K": [0.41, 0.41, 0.45, 0.6], "600 K": [0.43, 0.43, 0.47, 0.62], "900 K": [0.47, 0.47, 0.5, 0.65]}, "seebeck_mass_in_electron_masses": {"300 K": [0.4, 0.4, 0.43, 1.3], "600 K": [0.43, 0.44, 0.53, 1.3], "900 K": [0.54, 0.55, 0.67, 1.3]}, "highest_power_factor_over_relaxation_time_1e10_W_per_m_K2_s": {"300 K": 6.9, "600 K": 25, "900 K": 48}, "doping_at_that_power_factor_per_cm3": {"300 K": 6e+20, "600 K": 1e+21, "900 K": 1e+21}, "seebeck_coefficient_at_that_power_factor_microvolt_per_K": {"300 K": -47, "600 K": -74, "900 K": -105}, "with_a_coefficient_of_at_least_100_microvolt_per_K": {"highest_power_factor_over_relaxation_time_1e10_W_per_m_K2_s": {"300 K": 2.6, "600 K": 20}, "doping_at_that_power_factor_per_cm3": {"300 K": 2e+19, "600 K": 4e+20}, "seebeck_coefficient_at_that_power_factor_microvolt_per_K": {"300 K": -131, "600 K": -100}}, "gap_of_these_bands_eV": 5.72}, "structure": {"cell": {"a": 8.434}, "sites": [["Ba", "8c", 0.25, 0.25, 0.25], ["Y", "4a", 0, 0, 0], ["Sb", "4b", 0.5, 0.5, 0.5], ["O", "24e", 0.2639, 0, 0]], "relaxed_in": "r²SCAN", "starting_structure": "a calculated one from the Materials Project"}, "ground_state": {"method": "r²SCAN", "program": "dft", "energy_above_hull_meV_per_atom": 0, "magnetic_order": "none"}, "notes_on_the_results": {"notes": ["The bands are r²SCAN's, corrected by a fit to HSE06's own levels at 51 k-points. Near the edges the fit misses a point that is left out of it by about 1 meV, on average.", "The bands have a gap of 5.72 eV, against a gap of 4.76 eV in r²SCAN with spin–orbit coupling.", "Within 0.3 eV of their bottom, the conduction bands have minima at Γ (one valley) and at X (3 valleys, 0.29 eV higher). Valleys with a barrier of under 15 meV between them count as one.", "The highest power factor is sought among the dopings of 10¹⁷ to 10²¹ per cm³ that give the coefficient the carriers' own sign, and leave the Fermi level within 0.5 eV of the gap. At 600 and 900 K it is still rising at one of those limits. At 300 and 600 K its coefficient is under 100 μV/K in size, so the carriers' own conduction of heat would leave a poor thermoelectric."], "on_the_method": {"known_error": "In our only tests with gaps over 1 eV in r²SCAN, on three oxides and TiCoSb, whose gaps reach 2.2 eV, it fell short of all 14 measured coefficients, typically by a third."}}, "run_times": {"this_property": ["r²SCAN+SOC single point with band energies, 2 runs (10 atoms, 4×4×4 k-mesh): 8 s (bands at 20 k-points) and 15 s (bands at 63 k-points) on 16 vCPUs (AMD EPYC).", "r²SCAN+SOC single point with band energies, 2 runs (10 atoms, 4×4×4 k-mesh): 10 s (bands at 4 k-points) and 16 s (bands at 10 k-points) on 4 vCPUs (AMD EPYC).", "Gaussian-process model of a hybrid's correction to the bands, 3 runs: 1 s each on 4 vCPUs, summing to 3 s.", "HSE06+SOC single point with band energies, 2 runs (10 atoms, 3×3×3 k-mesh, light settings): 86 s (bands at 27 k-points) and 97 s (bands at 20 k-points) on 16 vCPUs (AMD EPYC).", "BoltzTraP2, band interpolation and Boltzmann transport (10 atoms, 12 bands, 69 irreducible k-points): 6 s on 4 vCPUs (Intel Xeon).", "BoltzTraP2, band interpolation and search for valleys (10 atoms, 12 bands, 69 irreducible k-points): 2 s on 4 vCPUs (Intel Xeon).", "Together these used 57 vCPU-minutes."]}}